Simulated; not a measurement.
{"formula": "MgZn7Se8", "space_group": "F-43m", "property": "point defect", "of": {"defect": "Se on Zn's site", "site": ["Zn", "4b", 0.5, 0.5, 0.5]}, "method": {"name": "r²SCAN supercell at one k-point, searched from several starting structures in PBEsol, corrected for its size, and set against HSE06's band edges, with the energies of the states that are stable or nearly so from a larger supercell of 128 atoms", "program": "VASP 6.6.1, with our DFT code for the band edges and the permittivity, and pydefect 0.10.1 for the correction", "known_error": "This sort of defect wasn't checked systematically, but donors' levels deeper than 0.1 eV were 0.4 eV from measured ones on average, and anion vacancies' 0.6 eV; formation energies were 0.5 eV off for Schottky and Frenkel pairs, nearly all in halides, and a like calculation of neutral oxygen vacancies was 0.8 eV off; those tests had no larger supercell."}, "notes": ["The remaining notes are on the crystal's structure and ground state.", "The gap in r²SCAN is typically 20 to 30% too narrow, by our tests."], "caution": "Some of these results are doubtful; see the notes after them.", "values": {"host_band_gap_eV": 2.49, "stable_charges": [2, 1, 0, -1, -2], "transition_levels": [{"charges": "+2/+1", "above_valence_band_eV": 0.27, "below_conduction_band_eV": 2.22}, {"charges": "+1/0", "above_valence_band_eV": 0.7, "below_conduction_band_eV": 1.79}, {"charges": "0/-1", "above_valence_band_eV": 1.95, "below_conduction_band_eV": 0.54}, {"charges": "-1/-2", "above_valence_band_eV": 2.02, "below_conduction_band_eV": 0.47}], "formation_energy_with_fermi_level_at_valence_band_top_eV": {"+2": 0.8, "+1": 1.07, "0": 1.77, "-1": 3.72, "-2": 5.74}, "formation_energy_with_fermi_level_in_mid_gap_eV": 1.77, "growth_for_these_energies": {"favours_the_defect": "most", "chemical_potentials_from_elements_at_0_K_eV": {"Se": -0.03, "Zn": -1.67}, "in_equilibrium_with": ["the phases into which the crystal would decompose, in its place", "solid ZnSe from the Materials Project", "solid MgSe₂ from the Materials Project"]}, "opposite_growth": {"chemical_potentials_from_elements_at_0_K_eV": {"Se": -1.7, "Zn": 0.0}, "in_equilibrium_with": ["the phases into which the crystal would decompose, in its place", "elemental Zn", "solid MgSe from the Materials Project"], "adds_to_formation_energy_eV": 3.33}, "unpaired_electrons": {"+2": 0, "+1": 1, "0": 0, "-1": 1, "-2": 0}, "capture_of_a_carrier": {"charge_before": 1, "captures": "electron", "zero_phonon_line_eV": 1.78, "relaxation_energy_eV": 0.42, "mean_phonon_energy_meV": 22, "huang_rhys_factor": 19.0, "classical_barrier_to_nonradiative_capture_eV": 1.13, "emission_peak_if_radiative_eV": 1.37, "emission_width_at_300_K_eV": 0.35}}, "structure": {"cell": {"a": 11.402}, "sites": [["Mg", "4a", 0, 0, 0], ["Zn", "4b", 0.5, 0.5, 0.5], ["Zn", "24g", 0, 0.25, 0.25], ["Se", "16e", 0.128, 0.128, 0.128], ["Se", "16e", 0.6251, 0.6251, 0.6251]], "relaxed_in": "r²SCAN", "starting_structure": "an ordered model of a disordered alloy, made by putting other elements into a structure from the Materials Project or the Crystallography Open Database and relaxing it with the learned potential PET-OMat"}, "ground_state": {"method": "r²SCAN", "program": "our DFT code", "energy_above_hull_meV_per_atom": 9, "magnetic_order": "none"}, "notes_on_the_results": {"notes": ["Charges from +4 to −2 were calculated, in a supercell of 64 atoms whose images lie 11.4 Å apart. There, at one mean-value k-point, away from Γ, VASP relaxed 47 defect structures with PBEsol, and then, with r²SCAN, the best at each charge that the defect held. A relaxation stops, often at its first step in the second functional, once it is predicted to gain under 4 meV more in the first or 8 meV in the second, and that gain is counted. One that runs out of steps may have up to 50 meV left. The size correction (after Kumagai and Oba) uses a static permittivity of 9.1. Each of two sites of Zn had its own search through the charges. The numbers here are for the site Zn1, on which the defect costs least in r²SCAN, to within 0.05 eV, at a charge of 0.", "Aligned by the mean electrostatic potential, HSE06's valence-band top lies 0.33 eV below r²SCAN's, and its conduction-band bottom 0.20 eV above r²SCAN's, whose gap is 1.95 eV with the supercell's settings. Unless it is said below, a deep level stays put while those edges move, so its depth changes by that edge's shift.", "With r²SCAN, VASP also relaxed the states that are stable or nearly so in a larger supercell, of 128 atoms whose images lie 16.1 Å apart, and corrected them likewise. That changed their energies by +0.12 eV at +2, +0.11 eV at +1, +0.07 eV at 0, +0.18 eV at −1 and +0.25 eV at −2. The results include those changes, while the structures, the relaxation that follows a capture and any other state's energy are the first cell's. Counting from the valence-band top, the first cell alone gave (+2/+1) at 0.28 eV; (+1/0) at 0.75 eV; (0/−1) at 1.84 eV; (−1/−2) at 1.94 eV. A still larger cell might move (0/−1) by up to as much again, either way.", "At a charge of +2, it has 4 Se at 2.50 to 2.65 Å, where Zn had 4 Se at 2.47 Å. At a charge of +1, with one unpaired electron and 83% of the atoms' spin on two Se, it has 4 Se at 2.57 to 3.09 Å, where Zn had 4 Se at 2.47 Å, and lies 0.6 Å off the site. At a charge of 0, it has 3 Se at 2.57 Å, where Zn had 4 Se at 2.47 Å (of which 1 Se is now 3.35 Å away), and lies 0.9 Å off the site. At a charge of −1, with one unpaired electron and 59% of the atoms' spin on one Se, it has 3 Se at 2.52 to 3.06 Å, where Zn had 4 Se at 2.47 Å (of which 1 Se is now 3.40 Å away), and lies 1.1 Å off the site. At a charge of −2, it has 2 Se at 2.48 to 2.80 Å and 2 Zn at 2.55 Å, where Zn had 4 Se at 2.47 Å (of which 2 Se are now 3.52 Å away), and lies 1.6 Å off the site, and one Se atom has moved 1.2 Å away from the defect's site.", "These energies put the crystal 9 meV per atom above its competing phases of other formulas, which is within the functional's error, so it is taken as level with them, which narrows the chemical potentials' range or fixes them.", "At a charge of +1 the defect can capture an electron from the conduction-band bottom, which frees 1.78 eV. The atoms then move, by 3.5 amu^½ Å in mass-weighted distance, and give 0.42 eV to phonons, so the emission peaks at 1.37 eV. Of that relaxation, 0.08 eV is the correction for the cell's size, mostly for the ions' polarisation beyond it. The motion and its forces are only those within the cell. By the forces that set off that motion, the phonons' mean energy is 22 meV, and so the Huang–Rhys factor is 19. That makes the band 0.22 eV wide at half its height in the cold, and 0.35 eV at 300 K. The two states' parabolas cross 1.1 eV up, which is the classical barrier to capture without light. Any error in HSE06's gap passes into these energies. Stiff modes rule the phonons' mean energy, so the Huang–Rhys factor is a lower bound. In our tests in GaN, this method's emission peaks were 0.15 to 0.9 eV too low.", "That near the valence-band top, and at so high a charge, (+2/+1) may not lie in the gap at all, given the error of the correction for the cell's size.", "The levels on the other site are only for information, and are from r²SCAN's energies in the first supercell, counted from HSE06's valence-band top. On Zn2 it costs 0.06 eV more in mid-gap, and has (+2/+1) at 0.30 eV; (+1/0) at 0.68 eV; (0/−1) at 1.67 eV; (−1/−2) at 2.10 eV.", "The level (+2/+1) lies inside r²SCAN's own valence band, and would leave the gap if it moved with that edge to HSE06's. The charge −1 is stable by only 0.04 eV, which is within this method's error, so it may not be stable at all. Only the nearest neighbours are listed, so longer bonds may be left out. An element's sites are numbered in the order in which the structure lists them. HSE06 often makes so wide a gap too narrow, by a few tenths of an eV or, in the widest, by over 2 eV, so levels may lie further from one edge or both than is given, and one just inside the true gap may be missed. The edges' error also passes into the formation energies of charged states, and of those with a shallow or localised carrier."]}, "run_times": {"this_property": ["Our DFT code, r²SCAN single point (16 atoms, 3×3×3 k-mesh): 11 s on 4 vCPUs (AMD EPYC).", "Our DFT code, HSE06 single point with band energies (16 atoms, 3×3×3 k-mesh, bands at 1 k-point): 47 s on 16 vCPUs (AMD EPYC).", "Our DFT code, r²SCAN single point with band energies (16 atoms, 4×4×4 k-mesh, bands at 4 k-points): 15 s on 4 vCPUs (AMD EPYC).", "Our DFT code, r²SCAN DFPT Γ-point phonons, permittivity and Born charges with their ground state (16 atoms, 4×4×4 k-mesh, further k-points of its own for the field's response): 81 s on 16 vCPUs (AMD EPYC).", "pydefect, finite-size charge corrections, 49 runs: 2 to 3 s each on 4 vCPUs, summing to 2.1 min.", "Its runs, timed or not, include those on the perfect crystal, and any on an element, but not those behind its hull of competing phases."]}}